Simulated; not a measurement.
{"material": "amorphous Zr₇₂Fe₂₈", "nominal_atomic_percent": {"Fe": 28.0, "Zr": 72.0}, "how_its_cells_were_made": "The learned potential PET-OMat-S 1.0 cooled 6 melts of about 100 atoms (starting temperature 1600 to 1900 K) at 13 to 15 K/ps, with its pressure corrected to DFT's, to 45% of their starting temperature, and then to 300 K in a few ps. VASP, in r²SCAN at one k-point, with collinear spin from a ferromagnetic start, then relaxed each glass's atoms and volume at 0 K. So fast a quench leaves more disorder than a real glass has, and the composition may really crystallise or unmix.", "cell": "Number 5 of 5. One cell's values scatter about the glass's.", "atoms_in_the_cell": {"Fe": 28, "Zr": 72}, "structure": {"method": "A learned potential's quench, relaxed in r²SCAN by VASP.", "cubic_cell_side_angstrom": 12.55, "positions_angstrom": {"Fe": [[6.81, 11.16, 1.51], [2.4, 1.21, 8.29], [10.66, 4.36, 3.43], [7.12, 3.86, 11.99], [6.27, 7.2, 8.15], [3.21, 0.87, 0.9], [3.99, 6.89, 5.51], [3.14, 11.48, 4.27], [7.83, 10.26, 12.14], [5.09, 7.16, 10.28], [9.23, 1.47, 6.22], [6.38, 5.0, 6.72], [7.01, 6.71, 2.75], [11.45, 9.22, 4.38], [10.64, 0.44, 11.29], [7.56, 10.22, 5.28], [4.49, 4.58, 10.73], [4.2, 4.16, 5.9], [12.2, 10.85, 7.66], [10.45, 7.64, 9.44], [11.15, 8.44, 2.2], [8.46, 5.83, 12.36], [0.36, 2.39, 8.54], [11.42, 0.04, 3.95], [3.5, 9.2, 4.94], [2.99, 4.86, 2.2], [10.95, 3.61, 8.84], [6.51, 2.4, 3.01]], "Zr": [[4.89, 2.97, 0.82], [4.35, 8.74, 7.62], [10.91, 3.98, 0.81], [8.08, 12.13, 10.57], [0.7, 10.77, 5.15], [7.51, 0.13, 7.49], [1.41, 0.57, 2.94], [0.08, 0.83, 6.4], [10.67, 10.74, 12.17], [8.49, 4.82, 4.85], [1.64, 3.19, 0.77], [2.09, 4.13, 9.91], [5.14, 12.02, 12.22], [3.31, 0.98, 5.98], [6.42, 7.46, 5.42], [6.0, 9.7, 3.25], [2.94, 1.39, 10.83], [7.75, 9.42, 7.56], [5.55, 4.85, 3.7], [6.38, 2.32, 5.45], [4.72, 2.89, 8.13], [9.5, 10.82, 2.56], [9.11, 2.48, 11.16], [6.18, 1.98, 10.54], [2.17, 5.53, 4.56], [7.67, 12.4, 4.14], [3.06, 6.3, 0.05], [8.21, 3.24, 7.95], [5.9, 9.9, 9.92], [3.0, 10.44, 10.73], [7.95, 7.92, 10.55], [1.36, 8.29, 3.51], [9.02, 8.35, 4.44], [5.0, 0.36, 2.84], [10.01, 10.34, 9.28], [11.08, 8.61, 6.98], [4.73, 12.38, 8.8], [0.37, 12.21, 9.64], [0.32, 5.86, 11.52], [5.11, 8.9, 0.07], [7.95, 3.89, 1.83], [2.53, 7.45, 9.89], [11.63, 6.33, 4.96], [0.18, 9.02, 9.69], [4.19, 7.35, 2.73], [1.55, 7.94, 6.67], [2.34, 10.95, 7.59], [6.75, 5.1, 9.74], [10.0, 11.37, 5.93], [3.33, 2.8, 3.59], [8.08, 8.47, 1.16], [0.39, 6.05, 1.95], [9.53, 2.04, 3.73], [8.96, 6.32, 7.55], [1.14, 8.71, 0.14], [10.73, 7.73, 12.16], [1.63, 3.63, 6.76], [7.77, 0.83, 0.93], [3.88, 5.77, 7.96], [12.48, 10.64, 2.13], [1.08, 12.1, 12.52], [12.32, 5.87, 8.31], [12.27, 2.37, 11.02], [9.75, 6.33, 2.26], [5.94, 5.98, 0.33], [0.13, 3.17, 3.7], [11.08, 0.9, 1.3], [10.35, 0.94, 8.63], [3.15, 10.44, 1.88], [5.32, 11.17, 5.92], [10.96, 3.52, 6.31], [9.92, 5.22, 10.38]]}}, "density": {"method": "The volume that VASP's r²SCAN gave after the learned potential's quench.", "known_error": "Against 31 measured amorphous metals it was 3% high on average, and its root-mean-square error in a change was 9%.", "g_per_cm3": 6.83}}